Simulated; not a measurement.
{"title": "Diffusion of Pt through MoP, by Mo vacancies", "series": ["Guests in MoP, on the Mo site", "Pt in conducting borides, oxides and phosphides, on a metal's site"], "method": "Plane-wave PAW DFT in our DFT code, in a neutral periodic cell of the ideal crystal, of fixed size, at 0 K, with no zero-point energy or spin–orbit coupling. The learned potential PET-OMat-S 1.0 proposed starting structures, and gives none of the values. r²SCAN relaxed them with quicker settings: a 2×2×2 k-mesh, a smearing of 0.2 eV, coarser grids, larger cores for a host's late metals, and plane waves that fade out around 390 eV. r²SCAN's energies are single points at those structures, on a 5×5×5 mesh (interpolated from a coarser one) with that cutoff at 570 eV and a search for lower electronic and magnetic states, and are extrapolated from a smearing of 0.1 eV to none. PBEsol, RPBE and optB86b-vdW gave single points on the coarse mesh, with spin only where r²SCAN has moments and with those structures stretched to each one's own lattice, and take r²SCAN's correction for the mesh.", "search": "The potential found 11 forms and tried 99 paths between them. r²SCAN then made 13 relaxations, screened the saddles that could matter by single points, and made 12 climbing-image elastic bands, from bent starts. No saddle's vibrations were calculated. The search allows one vacancy, within 5.8 Å of the guest, and at most one host atom on a wrong site, so it leaves out clusters of vacancies. This is diffusion through the perfect lattice, while in a real film grain boundaries are often much faster.", "definitions": "The migration barrier is the highest saddle of the lowest path found on which the guest can travel without end, over the defect's lowest form. The pair has to travel as a whole, so the vacancy must also get round the guest, or leave it and come back. A binding energy is positive where the two attract. The activation energies are the highest saddle over the lone guest on its site, with and without the cost of making the vacancy, and hold at low temperature while few guests are paired. But where a vacancy costs less than the binding energy, most guests on these sites are paired in equilibrium, so the one with equilibrium vacancies counts from the pair, and equals the migration barrier. Clusters aren't allowed for. A guest that prefers another sort of site has to pay that difference too. A removed host atom goes to a reservoir at either of two limits. Each is where the host meets that pure element (body-centred cubic Mo; black P) or, if that comes first, where the other element's vacancies cost nothing. Each method has its own limits, which are named as in r²SCAN. These are outer bounds, which ignore antisites, the host's other compounds and any that the guest would form. A relaxation volume is by how much the defect would swell the crystal at a fixed shape (which the bulk modulus also assumes), and directions are on the conventional cell's three axes.", "known_errors": "Against measurements, the main method's activation energies with equilibrium vacancies, taken at a pure element's chemical potential or midway between the two and not at these records' narrower limits, were 51% off on average (2.25 eV, and at worst 101% too high, for Mo in MoSi₂) for 10 cases in TiC, ZrC, NbC, NiAl, MoSi₂, TiSi₂, CoSi₂ and TiN, and 9 were too high. That misses our mark for the values. The other functionals erred alike. The cell's size and the search's limits explain a part. The rest, which wasn't tested, is probably that real samples are off stoichiometry, and diffuse by clusters of defects or along boundaries. So diffusion in a real film may be many decades faster. The barrier wasn't checked apart from the other terms. In tests, a final mesh 1.6 times as dense moved 9 barriers by 0.01 eV on average (0.4% of their size, and 0.03 eV at most), and 21 vacancies' formation energies by 0.03 eV on average (1.4% of their size, and 0.13 eV at most). Cells of twice the size moved 14 barriers by 0.09 eV on average (3.0% of their size, and 0.39 eV at most), and 12 vacancies' formation energies by 0.07 eV on average (2.3% of their size, and 0.29 eV at most). VASP in our DFT code's place moved 7 barriers by 0.01 eV on average (0.3% of their size, and 0.02 eV at most), and 4 vacancies' formation energies by 0.01 eV on average (0.3% of their size, and 0.02 eV at most). The search can miss a lower path or form. Of 53 routes that a test searched again, twice as hard and with other potentials, 4 ended with a saddle or a resting form over 0.1 eV lower, and 2 with one that much higher, by up to 23% of the barrier. Binding energies are less sure in proportion. The denser mesh moved 7 of them by 0.03 eV on average (9% of their size, and 0.06 eV at most), and the larger cells moved 10 by 0.04 eV (10%, and 0.14 eV at most).", "doubts": ["Some of these results are doubtful; see the notes after them."], "host": {"name": "MoP", "structure": "WC type", "space_group": "P-6m2 (187)", "r²SCAN lattice constants, Å": [3.236, 3.236, 3.181], "r²SCAN bulk modulus, GPa": 233, "supercell": "128 sites, at least 12.73 Å from their images", "formation energy, eV per atom": {"r²SCAN": -0.71, "PBEsol": -0.76, "RPBE": -0.63, "optB86b-vdW": -0.69}, "r²SCAN mean Bader charges, e": {"Mo": 0.81, "P": -0.81}, "r²SCAN chemical potentials, in eV from the pure elements'": {"Mo-rich": {"Mo": 0.0, "P": -1.41}, "P-rich": {"Mo": -1.41, "P": 0.0}}}, "values": {"migration barrier, eV": {"r²SCAN": 3.73, "PBEsol": 3.91, "RPBE": 3.61, "optB86b-vdW": 3.75}, "vacancy's formation energy, eV": {"against pure Mo": {"r²SCAN": 2.31, "PBEsol": 2.41, "RPBE": 2.08, "optB86b-vdW": 2.24}, "Mo-rich": {"r²SCAN": 2.31, "PBEsol": 2.41, "RPBE": 2.08, "optB86b-vdW": 2.24}, "P-rich": {"r²SCAN": 0.9, "PBEsol": 0.88, "RPBE": 0.82, "optB86b-vdW": 0.87}}, "activation energy with equilibrium vacancies, eV": {"Mo-rich": {"r²SCAN": 5.75, "PBEsol": 6.08, "RPBE": 5.42, "optB86b-vdW": 5.75}, "P-rich": {"r²SCAN": 4.33, "PBEsol": 4.55, "RPBE": 4.17, "optB86b-vdW": 4.38}}, "binding energy of the lowest pair, eV": {"r²SCAN": 0.29, "PBEsol": 0.24, "RPBE": 0.26, "optB86b-vdW": 0.24}, "activation energy at a fixed concentration of vacancies, eV": {"r²SCAN": 3.44, "PBEsol": 3.67, "RPBE": 3.35, "optB86b-vdW": 3.51}, "r²SCAN binding energy of a pair 5.6 Å apart, partly with the quicker settings, eV": -0.02, "the path's highest hop that moves the guest": {"in which": "the guest moves 3.1 Å", "its top over the lowest pair, eV": {"r²SCAN": 0.68, "PBEsol": 0.72, "RPBE": 0.63, "optB86b-vdW": 0.66}}, "directions": "That barrier is for travel within the (0 0 1) plane or any equivalent. A vacancy that goes further than 5.8 Å from the guest wasn't tried, and might open more directions at that barrier.", "migration barrier in all three dimensions (an upper bound), eV": {"r²SCAN": 5.28, "PBEsol": 5.56, "RPBE": 5.0, "optB86b-vdW": 5.33}, "agreement": "r²SCAN, PBEsol, RPBE and optB86b-vdW put the migration barrier from 3.61 to 3.91 eV, a spread of 8% of r²SCAN's value."}, "rates": {"about": "Each is log₁₀ of a rate in s⁻¹, as ν exp(−E/kT) with that functional's energy. ν is 7.7 THz, the frequency in a sine-shaped well of the limiting hop's r²SCAN height, length and mass. That leaves out the entropy and the number of equivalent hops, which can add two or more decades, and an error of 0.1 eV is 0.75 decades at 400 °C.", "one pair's passages over the highest saddle": {"100 °C": {"r²SCAN": -37.5, "PBEsol": -39.9, "RPBE": -35.8, "optB86b-vdW": -37.8}, "400 °C": {"r²SCAN": -15.0, "PBEsol": -16.4, "RPBE": -14.1, "optB86b-vdW": -15.2}, "800 °C": {"r²SCAN": -4.6, "PBEsol": -5.5, "RPBE": -4.0, "optB86b-vdW": -4.7}}}, "the lowest form, in r²SCAN": {"form": "The guest is on a site of Mo, 0.07 Å from its centre. Empty site: Mo (3.2 Å from the guest).", "guest's nearest atoms' distances, Å": {"P": [2.48, 2.49, 2.5, 2.51, 2.53, 2.54], "Mo": [3.15, 3.17, 3.19]}, "guest's Bader charge, e": -0.28, "guest's Bader volume, Å³": 17.8, "guest's moment, μB": 0.0, "relaxation volume, Å³": -0.3, "atoms around the guest (x y z from it, Å)": "P 1.62 -0.94 -1.62; P 1.62 -0.94 1.64; P -0.06 1.92 -1.61; P -0.06 1.92 1.62; P -1.71 -0.92 -1.62; P -1.71 -0.92 1.64; Mo -0.06 0.02 -3.15; Mo -0.06 0.02 3.17; Mo 1.56 -2.79 0.01; Mo 1.56 2.85 0.01; Mo -1.70 -2.78 0.01; Mo -1.70 2.85 0.01; Mo -3.35 0.03 0.01"}, "the highest saddle, in r²SCAN": {"on a hop in which": "an atom of Mo moves 1.81 Å", "that atom's nearest atoms' distances, Å": {"P": [2.25, 2.28, 2.55, 2.57, 2.79], "Pt": [2.79]}, "guest's nearest atoms' distances, Å": {"P": [2.3, 2.4, 2.46, 2.51, 2.62], "Mo": [2.79, 2.92, 2.98, 2.99]}, "guest's Bader charge, e": -0.41, "guest's Bader volume, Å³": 17.1, "guest's moment, μB": 0.03, "relaxation volume, Å³": 7.1, "atoms around the guest (x y z from it, Å)": "P -1.65 -0.63 -1.48; P 1.79 -0.65 -1.47; P -1.55 -0.55 1.84; P 1.80 -0.46 1.69; P 0.13 2.23 -1.38; Mo 1.68 2.13 0.63; Mo -1.58 -2.45 0.20; Mo 0.07 0.35 -2.96; Mo 1.72 -2.43 0.19; P -0.07 2.35 2.03; Mo -3.19 0.36 0.22; Mo 0.09 0.38 3.39"}, "path": {"about": "Energies here are r²SCAN's with the quicker settings, over form A, which is the lowest with the final ones. These hops can be repeated without end, and each round advances the guest by 2.8 Å along [2 1 0] on average.", "forms": {"A": {"energy, eV": 0.0, "form": "The guest is on a site of Mo, 0.07 Å from its centre. Empty site: Mo (3.2 Å from the guest)."}, "B": {"energy, eV": 3.53, "form": "The guest is on a site of Mo, 0.2 Å from its centre. Empty or shared sites: Mo (3.2 Å from the guest), Mo (3.2 Å from the guest). An atom of Mo (3.1 Å from the guest) lies off the sites, 2.24 Å from an atom of P."}, "C": {"energy, eV": 3.3, "form": "The guest is on a site of Mo, 0.45 Å from its centre. Empty or shared sites: Mo (3.6 Å from the guest), Mo (3.6 Å from the guest). An atom of Mo (2.7 Å from the guest) lies off the sites, 2.19 Å from an atom of P."}}, "hops": [{"from": "A", "to": "B", "in which": "an atom of Mo moves 1.67 Å", "top, eV": 3.71}, {"from": "B", "to": "A", "in which": "an atom of Mo moves 1.67 Å", "top, eV": 3.71}, {"from": "A", "to": "C", "in which": "an atom of Mo moves 1.81 Å", "top, eV": 3.84}, {"from": "C", "to": "A", "in which": "an atom of Mo moves 1.81 Å", "top, eV": 3.84}, {"from": "A", "to": "A", "in which": "the guest moves 3.1 Å", "top, eV": 0.72}]}, "notes_on_the_results": {"doubts": ["The final run for the highest saddle fell 0.20 eV into another electronic or magnetic state, and the atoms weren't relaxed again.", "With the final settings the highest saddle has forces of up to 1.13 eV/Å, so its energy may be a little high.", "The final run for another saddle fell 0.12 eV into another electronic or magnetic state, and the atoms weren't relaxed again.", "A host atom's hop limits the path, and atoms can take wrong sites well under its top. Cycles with two host atoms on wrong sites weren't tried, so the barrier is an upper bound."]}, "run_times": ["r²SCAN relaxation of the perfect supercell, in our DFT code (128 atoms): 72 s on 16 vCPUs (AMD EPYC).", "r²SCAN single points at the full cutoff, on the fine mesh with a search for lower electronic states, and on the coarse mesh, in our DFT code, 9 runs (127 to 128 atoms): 40 to 85 s each on one H100.", "single points in PBEsol, RPBE, optB86b-vdW, in our DFT code, 4 runs (127 to 128 atoms): 12 to 161 s each on one H100.", "relaxations of a reference crystal or molecule in each functional, in our DFT code, 8 runs (1 to 8 atoms): 12 to 364 s each on 8 vCPUs (AMD EPYC, AMD EPYC 9755, Intel Xeon, Intel Xeon Platinum 8488C).", "a search for forms and paths with the learned potential PET-OMat-S 1.0, which only proposes structures (127 atoms): 1,049 s on 8 vCPUs (AMD EPYC).", "a stretch of the search for the lowest path, which is many r²SCAN relaxations and elastic bands, in our DFT code (127 atoms): 437 s on one H100.", "a search for single sites' forms with the learned potential PET-OMat-S 1.0, which only proposes structures, 2 runs (127 to 128 atoms): 56 to 412 s each on 4 vCPUs (AMD EPYC, Intel Xeon).", "r²SCAN relaxations of one site, in our DFT code, 2 runs (127 to 128 atoms): 73 to 265 s each on 8 vCPUs (AMD EPYC, AMD EPYC 9755)."]}